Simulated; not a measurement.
{"film": "Ni2Al3", "face": "Ni₂Al₃(10-11)", "precursor": "Ni(CH2CHCH2)2", "co_reactants": ["AlCl3", "H2"], "about": "A calculated cycle of thermal atomic layer deposition (ALD), in growth on one face of the film itself, so it says nothing of nucleation on another material. Its values are calculated, and use a measurement only where they say so. The precursor and the process may never have been tried, and volatility wasn't calculated. * marks an adsorbed species, (g) a gas and (s) a solid. Formulas show which atoms are joined, and no multiple bonds.", "caveat": "In rev-vdW-DF2's tests of this slab with Cl, CO and an adatom, a finer k-mesh than the energies' moved an energy of adsorption by up to 0.01 eV (0.9%), a wider cell (where the site was the same) by 0.01 eV (0.9%), and more held layers by 0.04 eV (2.9%), where the percentages are of those energies' mean size.", "series": ["Thermal ALD on Ni₂Al₃(10-11) with AlCl3 and then H2, in which the metal's precursor changes", "Thermal ALD on Ni₂Al₃(10-11) from Ni(CH2CHCH2)2, in which the co-reactant changes", "Thermal ALD from Ni(CH2CHCH2)2 and AlCl3 and then H2, in which the film or its face changes"], "conditions": "Ni(CH2CHCH2)2 at 10 Pa for 2 s, then AlCl3 at 100 Pa for 10 s, then H2 at 100 Pa for 10 s, each followed by 5 s in vacuum. Single AlCl3 units are in equilibrium with larger molecules, which are taken to land as such units with no barrier.", "method": {"slab": "The slab was cut from the crystal at rev-vdW-DF2's lattice (a = 4.023, c = 4.895 Å), and is 8.5 Å thick, with its lowest 56% of atoms held and Al outermost. In rev-vdW-DF2 it had the lowest surface energy of 27 endings of 9 low-index faces that aren't polar, each in its smallest cell, at chemical potentials midway between those of the film's equilibria with its two neighbouring solids.", "dft": "Plane-wave PAW DFT in our DFT code. Each adsorbed fragment and each step was calculated alone on a slab about 11 to 14 Å wide. Learned potentials proposed poses and paths, and rev-vdW-DF2 gave the structures and the adsorbates' harmonic vibrations. r²SCAN+rVV10, optB88-vdW and RPBE are single points on those. optB88-vdW is close kin to rev-vdW-DF2, so their agreement shows little. RPBE has no dispersion, and can leave a molecule unbound on those structures, which acts as a false barrier to its landing, so its kinetics means little for bulky precursors.", "network": "The steps were listed by rule: the loss of each ligand, the scissions of small fragments, chosen transfers of H and of ligands, and the ways to volatile products. A step outside that list may be faster. A metal complex or silane that any of our cycles doses is taken only in the pose in which it lands, even where a step makes it on the face. Some have a form that is lower by 0.2 to about 2 eV, so such a step can be far too slow. A larger ligand breaks down only by the one or two routes that a rough search with the learned potential PET-MAD found easiest, and takes H in one order. That choice matters: for one Ru precursor, adding other cycles' carbon fragments cut the growth 7 to 600 times, and the precursor's own deposition thousands of times. The co-reactant by itself runs on all this cycle's steps, which depend on the precursor's ligands, so its own deposit, and whether growth counts as self-limited, can differ greatly between cycles on one face.", "rates": "Harmonic transition-state theory, on the adsorbates' own modes less a saddle's lowest, with those under 50 cm⁻¹ raised to that, and ideal gases with their full entropy. There's no tunnelling, and equivalent paths count once. Diffusion and a molecule's landing in its adsorbed state are assumed to have no barrier. An atom joins or leaves a solid, with no barrier, as a bare adatom. On a flat face a lone one usually lies well above the solid, so the last ligand may leave more easily at a real step or island. A metal atom can also do so with one of the face's O, as at a kink, and in a further run with one halogen. Either can give etching, which may or may not be real. Where DFT's layers of a compound film's own elements, or of Al or Zn, gather into islands, atoms also pass straight between those and the solids, which can speed etching as well as growth, though a step's values are a lone adatom's. Other atoms first have to leave theirs.", "simulation": "Our own mean-field rate equations, with 15 sites a nm² and nothing fitted to measurements, ran from the clean face for up to 100 cycles. Residues can go on building up for thousands, so even a growth that isn't marked as still changing may later fall, or stop. By-products never return, one with a metal, Si or B but no C or H leaves no faster than its vapour pressure in that functional allows (where it isn't also a reactant, and the calculated solids and 100 Pa of O2 can make it up; RPBE's is often many powers of ten above the others', and can give false etching), and the face keeps its structure. In a cycle, residues stay on top and block the face, and a solid that their chemical potentials favour is only noted. The precursor was also run by itself, on the steps that all its cycles on this face share, and once more with its metal's carbides, nitrides, oxides and phosphides free to grow and one atomic layer of the film within reach. Any carbon of its own can also become graphite, with no barrier, in a third such run, and in no other. In those three its own O, and its N except on a nitride, are crowded as its other fragments are. No other solid has a surface of its own, so the model can miss the growth of an oxide that ends a real window. The cycles ended sooner only where they repeated exactly, or were very slow to integrate. Any others are marked as still changing if their deposit varied by over 5% plus 0.005 atoms a nm² in the last 30, unless they swing. A swing's mean can depend on the time steps. The metal and each calculated compound of the film's two elements can grow, with no barrier to nucleation or to mixing, though a bare metal atom reaches a compound only through its pure solid, and one atomic layer of the earlier film can react in each cycle, or in the whole of a reactant's run by itself. Many windows rest on that depth. Bare foreign adatoms that are under 1e-20 a site name no solid, unless the face also holds islands of them, or bare carbon chains.", "crowding": "A fragment's binding weakens as in DFT's layers of it, or of one with the same two or more atoms other than H, and steeply beyond the densest, which a small cell can make too sharp for a large ligand. Any other, and NH3, is raised by the layer's spreading pressure times its van der Waals footprint, and if it's volatile by at most its binding. Any attraction in DFT's layers is left out, unless single atoms gather into islands. A gas with a calculated vapour pressure counts as volatile above 1e-4 Pa, a sharp switch that can itself start or stop the growth. Only this cycle's own layers lend their curves, so another cycle on this face may crowd the same fragment differently. A molecule that may lie on top of the layer takes almost no room, so one that evaporates slowly can pile up past a layer. A metal complex's saddle is raised as its reactants are, and any other by the mean of its two sides. There are no hydrogen bonds between unlike species, so NH3 and H2O are hindered too much. In 5678 of our rev-vdW-DF2 calculations of a fragment or a saddle in a layer of another, made after this rule was chosen, the mean rise was 0.52 eV, and 0.80 eV by this rule, whose mean error was 0.50 eV (77% of the rises' mean size). 40% of those layers were of O, CO, Cl or F, and 75% on pure metals. A full layer can jam, since a step's products need their whole size in it, which can give a false lack of growth. Growth can be very sensitive to those sizes: making one residue 7% smaller cut one cycle's a hundredfold, and giving fragments that differ only in H their own sizes, in place of one, moved some onsets by over 200 K, in several functionals alike. The model also assumes that H crowds only H, that bare metal atoms crowd only each other, that a co-reactant's own O, N, halogen, Si, B, Al or Zn species crowd only each other (but for O beside a halide or oxide precursor), and that all the rest crowd each other. In DFT's layers those groups do crowd each other. The assumption stands in for a real layer's defects and for reactions on top of it, so the groups' amounts can add up to more than a real face holds. One further run has a single group. Where a layer was calculated in two cells, and its lone fragment binds more strongly in the wider one than in the narrower, that gain is left out, as is any smaller repulsion."}, "checks_against_measurements": ["This model missed our pass mark against published processes (70% of each outcome right, and temperatures within 50 K, better than guessing their median and 75% in order). So did an earlier version, whose cases guided its changes. It ran at its own doses, on flat faces, and is fitted to no case, but wasn't built blind to any. Growth counted, self-limited or not, at any temperature that the paper tried, unless one foreign solid stayed favoured. The figures are rev-vdW-DF2's. Its new cases are too few for a pass. Of 6 processes that grew the metal, it grew it in 3, but all of those are just old cases with one more dose. In 6 that grew an oxide or a nitride, it grew no metal, but nothing else either. For 7 precursors, its temperatures of decomposition were a mean 219 K from the published ones (42% of the absolute temperature; +162 K with its sign), or 120 K (23%; +40 K) if their carbon can become graphite, against 85 K for guessing their median. Many of the published ones are only upper bounds, and one is disputed. On the old cases, which are no test of the changes, it grew the metal in 19 of the 24 that did (RPBE in 4, and rev-vdW-DF2 in 2 if every adsorbate crowds every other), and wrongly in 3 of the 11 that didn't. It was off by 78 K (16%; +58 K) in 18 lowest reported temperatures of growth, against 47 K for guessing, and by 267 K (50%; +255 K) in 8 of decomposition, or 126 K (24%; +37 K) with graphite, against 86 K. Temperatures outside 50 to 650 °C count as those ends, and without graphite 9 of the 15 precursors didn't decompose below 650 °C. Most of the processes that grew the metal burn the ligands of Ru, Rh or Ir, and none confirms the model's growth from a chloride, or of a silicide or an aluminide.", "The model also missed our pass mark on published processes for Co, Cu, Ni, Pt, W and four nitrides, with no silicide or aluminide among them. They were listed beforehand, but the model was then changed after runs on closely related cycles, and a few weren't calculated. In rev-vdW-DF2 it grew the metal in 13 of 15 that did (7 if every adsorbate crowds every other, and 4 in RPBE), though two of those were only a Cu precursor's own decomposition. The count stayed at 13 until more of nitrogen's steps were added, which made it 14, but that came after these results had been seen, so the gain is no test. It grew the metal in just 2 of 12 more that had been set aside as poorer tests. It grew a conducting nitride in 2 of 10 that did, and only from 450 °C. Of 28 that gave an oxide, another nitride or nothing, it wrongly grew the conductor in 11 (4 with that crowding), and nothing in 14. With O₂ or O₃ as the only co-reactant, all 12 processes of Co, Cu, Ni and W really gave oxides, but it gave the metal in 7. It was off by a mean 122 K (23% of the absolute temperature; +89 K with its sign) in 11 lowest reported temperatures of growth, most of all on the nitrides, against 79 K for guessing their median. In 11 temperatures of decomposition, many only bounds and none on Cu or Ni, it was off by 264 K (51%; +264 K), or 135 K (26%; +84 K) with graphite, against 66 K. Those figures count as 650 °C the 2 that didn't grow below that, and the 7 that didn't decompose (1 with graphite).", "Against the tabulated enthalpies of 26 whole reactions of 12 precursors (halides, carbonyls and RuO₄), for each molecule of precursor, the mean absolute error was 1.57 eV (47% of the mean size) in rev-vdW-DF2, 1.59 (47%) in r²SCAN+rVV10, 1.94 (57%) in optB88-vdW and 1.76 (52%) in RPBE. Every one was too far uphill in every method, so the methods' spread doesn't show this error. VASP repeated three of them in all but RPBE, and was a further 0.05 to 0.36 eV uphill (2% to 13% of the error). In rev-vdW-DF2, 93 differences between them of over 0.3 eV (5.1 on average) were 15% off, and 95% had the right sign. So rev-vdW-DF2 missed our pass mark (0.5 eV and 15%). For 3 that burn two precursors' ligands, the mean absolute error was 5.53 eV (8.9% of the mean size) in rev-vdW-DF2, 4.46 (7.1%) in r²SCAN+rVV10, 5.67 (9.1%) in optB88-vdW and 4.88 (7.8%) in RPBE. So rev-vdW-DF2 missed our pass mark (the same).", "Against 15 barriers of small molecules on Ru, Rh, Ir and NiAl, derived from measurements (three are those of functionals that match molecular beams, one of them RPBE), the mean absolute error was 0.41 eV (46% of the mean size) in rev-vdW-DF2, 0.50 (55%) in r²SCAN+rVV10, 0.35 (39%) in optB88-vdW and 0.16 (18%) in RPBE. On average rev-vdW-DF2 put the 7 from the gas 0.56 eV (77%) too low, the 5 splittings on the surface 0.29 eV (31%) too low and the 3 recombinations 0.28 eV (22%) too high. In rev-vdW-DF2, 29 differences between them of over 0.2 eV (0.87 on average) were 58% off, and 86% had the right sign. So rev-vdW-DF2 missed our pass mark (0.2 eV and 25%, with differences under 50% off and 85% right in sign). RPBE met it. Trends between faces are barely tested. No measured case had a halogen, a precursor or a large ligand, or was on Mo or a silicide.", "Against 9 binding energies of H, O and small molecules on Ru, Rh and Ir, derived from measurements, the mean absolute error was 0.33 eV (29% of the mean size) in rev-vdW-DF2, 0.49 (43%) in r²SCAN+rVV10, 0.33 (29%) in optB88-vdW and 0.29 (25%) in RPBE. In rev-vdW-DF2, all of them were too strong. RPBE's error is mostly that of NH₃ and two alkanes, which it binds too weakly or not at all. In rev-vdW-DF2, 7 differences between them of over 0.2 eV (0.61 on average) were 25% off, and 100% had the right sign. So rev-vdW-DF2 missed our pass mark (0.2 eV and 25%, with differences under 50% off and 85% right in sign). Trends between faces are barely tested. No measured case had a halogen, a precursor or a large ligand, or was on Mo or a compound."], "this_network": {"fragments": 50, "steps": {"with a saddle": 69, "with an estimated top": 1, "dropped, since a fragment of theirs falls apart by itself": 1}, "layers": 11}, "how_steps_are_given": "Each functional's list is the reaction energy and the barrier (electronic, in eV), and log10 of the rate constant per second at 200, 300 and 400 °C. All are for the bare face, and count from reactants that lie apart, so crowding changes them. A rate is the constant times each reactant's coverage, and a landing's is for one site at its dose's pressure. The bonds and the prefactor are rev-vdW-DF2's, and the prefactor goes with the electronic barrier at 300 °C. The lists of fastest steps rank only scissions, chosen transfers and desorption, and not additions or most other reverse steps, which may be faster.", "cycle": {"simulation": "rev-vdW-DF2's at 400 °C", "outcome": "self-limited growth, off the film's composition, with solid C favoured", "its last cycle's balance for each Ni atom, to two figures, without traces but with side reactions, which an endless supply of gas can make huge": "Ni(CH2CHCH2)2(g) + 0.05 AlCl3(g) → 0.049 Ni3Al(s) + 0.85 Ni(s) + 2.1 C2H2(g) + 0.13 H2(g) + 1.6 CH3(g) + 0.13 CH4(g) + 0.15 HCl(g)", "route": "One closed route along that cycle's net flows, for one unit of Ni. Others run beside it, so its net reaction needn't be the balance. On balance this route takes up no AlCl3 and H2.", "net": {"reaction": "Ni(CH2CHCH2)2(g) → Ni(s) + 2 C2H2(g) + 2 CH3(g)", "electronic energy, and free energy at 200, 300 and 400 °C with each gas at 1 bar, in eV": {"rev-vdW-DF2": [6.62, 3.91, 3.42, 2.93], "r²SCAN+rVV10": [6.44, 3.73, 3.25, 2.76], "optB88-vdW": [6.42, 3.71, 3.22, 2.73], "RPBE": [6.06, 3.35, 2.86, 2.38]}, "agreement": "The functionals agree on the sign at 300 °C, where they differ by up to 0.56 eV, or 18% of its mean size.", "by_other_methods": {"about": "Enthalpy at 298 K, partly from measurement. The gases and the solid's free atoms are in each method, in Gaussians, with rev-vdW-DF2's vibrations. The atoms condense by their elements' measured enthalpies of sublimation (CRC Handbook, 2000), and a compound forms from its elements in rev-vdW-DF2. It has no spin–orbit coupling, whose lowering of a heavy atom would put deposition further downhill. No rate or simulation uses it. Against the tabulated enthalpies of 12 reductions of gaseous halides and oxides by H₂, the mean absolute error was 0.46 eV (20% of the mean size) in ωB97M-V, 0.55 (23%) in ωB97M(2) and 0.35 (15%) in CCSD(T). So ωB97M-V missed our pass mark (0.5 eV and 15%). On the 26 reactions by which the slabs' methods were checked, the mean absolute error was 0.72 eV (21% of the mean size) in ωB97M-V, 0.85 (25%) in ωB97M(2) and 0.32 (9.4%) in CCSD(T). On the 3 that burn ligands, the mean absolute error was 1.68 eV (2.7% of the mean size) in ωB97M-V, 1.68 (2.7%) in ωB97M(2) and 0.32 (2.1%) in CCSD(T) (on the 1 that gave a value). No scored case had Rh or Ir. The double hybrid ωB97M(2) can break down on Ni and Co complexes: it gives 4.0 eV for Ni(CO)4 → Ni + 4 CO, over twice CCSD(T)'s 1.9. No scored case had Co.", "enthalpy_at_25_°C_eV": {"CCSD(T)": 5.97, "ωB97M-V": 5.3, "ωB97M(2)": 7.05}}}, "doses": [{"dose": "Ni(CH2CHCH2)2", "sum": "Ni(CH2CHCH2)2(g) → Ni(s) + 2 CHCHCH* + 2 H2(g)", "steps": [{"step": "Ni(CH2CHCH2)2(g) → Ni(CH2CHCH2)2*", "rev-vdW-DF2": [-3.34, 0.0, 3.8, 3.8, 3.8], "r²SCAN+rVV10": [-3.45, 0.0, 3.8, 3.8, 3.8], "optB88-vdW": [-3.48, 0.0, 3.8, 3.8, 3.8], "RPBE": [-2.15, 0.0, 3.8, 3.8, 3.8]}, {"step": "Ni(CH2CHCH2)2* → Ni(CH2CHCH2)* + CH2CHCH2*", "rev-vdW-DF2": [-0.89, 0.23, 10.1, 10.5, 10.8], "r²SCAN+rVV10": [-0.94, 0.25, 9.9, 10.4, 10.7], "optB88-vdW": [-0.88, 0.21, 10.3, 10.7, 11.0], "RPBE": [-0.97, 0.18, 10.6, 11.0, 11.2], "bonds_at_the_saddle": "Ni–C 2.78 Å", "log10_prefactor": 12.6}, {"step": "Ni(CH2CHCH2)* → Ni(CH2CHCH)* + H*", "times": "2", "rev-vdW-DF2": [0.05, 1.01, 3.4, 5.0, 6.1], "r²SCAN+rVV10": [0.13, 1.09, 2.7, 4.3, 5.6], "optB88-vdW": [-0.06, 1.03, 3.3, 4.9, 6.0], "RPBE": [0.15, 1.17, 1.7, 3.6, 4.9], "bonds_at_the_saddle": "C–H 1.66 Å", "log10_prefactor": 13.9}, {"step": "Ni(CH2CHCH)* → Ni* + CH2CHCH*", "times": "2", "rev-vdW-DF2": [0.16, 0.52, 7.4, 8.4, 9.0], "r²SCAN+rVV10": [0.29, 0.6, 6.5, 7.6, 8.4], "optB88-vdW": [0.13, 0.51, 7.5, 8.4, 9.1], "RPBE": [0.14, 0.53, 7.2, 8.2, 8.9], "bonds_at_the_saddle": "Ni–C 2.54 Å", "log10_prefactor": 12.9}, {"step": "Ni* + CH2CHCH2* → Ni(CH2CHCH2)*", "rev-vdW-DF2": [-0.06, 0.79, 5.0, 6.5, 7.6], "r²SCAN+rVV10": [-0.36, 0.75, 5.3, 6.8, 7.9], "optB88-vdW": [0.05, 0.79, 4.9, 6.5, 7.6], "RPBE": [-0.15, 0.72, 5.7, 7.1, 8.1], "bonds_at_the_saddle": "Ni–C 3.35 Å", "log10_prefactor": 13.5}, {"step": "CH2CHCH* → CHCHCH* + H*", "times": "2", "rev-vdW-DF2": [-0.25, 1.1, 3.0, 4.8, 6.1], "r²SCAN+rVV10": [-0.31, 1.26, 1.3, 3.4, 4.9], "optB88-vdW": [-0.31, 1.07, 3.4, 5.1, 6.3], "RPBE": [-0.08, 1.21, 1.9, 3.9, 5.3], "bonds_at_the_saddle": "C–H 1.71 Å", "log10_prefactor": 14.5}, {"step": "2 H* → H2*", "times": "2", "rev-vdW-DF2": [0.8, 1.05, 2.4, 4.2, 5.6], "r²SCAN+rVV10": [0.92, 1.19, 0.9, 3.0, 4.5], "optB88-vdW": [0.87, 1.13, 1.5, 3.5, 5.0], "RPBE": [0.73, 1.05, 2.3, 4.2, 5.6], "bonds_at_the_saddle": "H–H 0.92 Å", "log10_prefactor": 13.4}, {"step": "H2* → H2(g)", "times": "2", "rev-vdW-DF2": [0.05, 0.05, 11.5, 11.4, 11.3], "r²SCAN+rVV10": [0.05, 0.05, 11.5, 11.4, 11.3], "optB88-vdW": [0.06, 0.06, 11.3, 11.3, 11.2], "RPBE": [-0.01, 0.0, 12.1, 11.9, 11.8], "log10_prefactor": 11.8}, {"step": "Ni* → Ni(s)", "reaction_energy_eV": {"rev-vdW-DF2": 0.06, "r²SCAN+rVV10": -0.2, "optB88-vdW": 0.13, "RPBE": 0.2}}]}, {"dose": "AlCl3", "sum": "2 CHCHCH* → 2 C2H2(g) + 2 CH*", "steps": [{"step": "CHCHCH* → C2H2* + CH*", "times": "2", "rev-vdW-DF2": [-0.68, 1.5, -2.2, 0.4, 2.3], "r²SCAN+rVV10": [-0.83, 1.53, -2.5, 0.2, 2.1], "optB88-vdW": [-0.72, 1.53, -2.5, 0.2, 2.1], "RPBE": [-0.59, 1.53, -2.5, 0.2, 2.1], "bonds_at_the_saddle": "C–C 1.85 Å", "log10_prefactor": 13.6}, {"step": "C2H2* → C2H2(g)", "times": "2", "rev-vdW-DF2": [2.91, 2.91, -13.5, -8.2, -4.4], "r²SCAN+rVV10": [3.1, 3.1, -15.5, -9.8, -5.8], "optB88-vdW": [2.95, 2.95, -13.9, -8.5, -4.7], "RPBE": [2.28, 2.28, -6.8, -2.7, 0.2], "log10_prefactor": 17.4}]}, {"dose": "H2", "sum": "2 H2(g) + 2 CH* → 2 CH3(g)", "steps": [{"step": "H2(g) → H2*", "times": "2", "rev-vdW-DF2": [-0.05, 0.0, 5.8, 5.7, 5.7], "r²SCAN+rVV10": [-0.05, 0.0, 5.8, 5.7, 5.7], "optB88-vdW": [-0.06, 0.0, 5.8, 5.7, 5.7], "RPBE": [0.01, 0.01, 5.8, 5.7, 5.7]}, {"step": "H2* → 2 H*", "times": "2", "rev-vdW-DF2": [-0.8, 0.24, 8.2, 8.4, 8.6], "r²SCAN+rVV10": [-0.92, 0.27, 7.9, 8.2, 8.4], "optB88-vdW": [-0.87, 0.26, 8.0, 8.3, 8.5], "RPBE": [-0.73, 0.32, 7.3, 7.7, 8.0], "bonds_at_the_saddle": "H–H 0.92 Å", "log10_prefactor": 10.6}, {"step": "CH* + H* → CH2*", "times": "2", "rev-vdW-DF2": [0.58, 1.8, -5.9, -2.6, -0.2], "r²SCAN+rVV10": [0.78, 1.95, -7.5, -3.9, -1.3], "optB88-vdW": [0.6, 1.87, -6.7, -3.2, -0.8], "RPBE": [0.43, 1.81, -6.0, -2.7, -0.3], "bonds_at_the_saddle": "C–H 1.60 Å", "log10_prefactor": 13.3}, {"step": "CH2* + H* → CH3*", "times": "2", "rev-vdW-DF2": [0.02, 1.46, -2.2, 0.4, 2.3], "r²SCAN+rVV10": [0.0, 1.55, -3.2, -0.3, 1.6], "optB88-vdW": [0.07, 1.56, -3.2, -0.4, 1.6], "RPBE": [-0.02, 1.48, -2.5, 0.3, 2.2], "bonds_at_the_saddle": "C–H 1.63 Å", "log10_prefactor": 13.3}, {"step": "CH3* → CH3(g)", "times": "2", "rev-vdW-DF2": [2.63, 2.63, -11.2, -6.5, -3.3], "r²SCAN+rVV10": [2.53, 2.53, -10.2, -5.7, -2.6], "optB88-vdW": [2.64, 2.64, -11.3, -6.7, -3.4], "RPBE": [2.27, 2.27, -7.3, -3.3, -0.6], "log10_prefactor": 16.6}]}]}, "competing_reactions": {"fastest_steps_of_each_reactant_and_ligand": {"Ni(CH2CHCH2)2*": [{"step": "Ni(CH2CHCH2)2* → Ni(CH2CHCH2)* + CH2CHCH2*", "values": "as above"}, {"step": "Ni(CH2CHCH2)2* → Ni(CH2CHCH2)(CH2CHCH)* + H*", "rev-vdW-DF2": [-0.69, 0.81, 5.9, 7.1, 7.9], "r²SCAN+rVV10": [-0.81, 0.82, 5.7, 7.0, 7.8], "optB88-vdW": [-0.68, 0.82, 5.7, 6.9, 7.8], "RPBE": [-0.67, 0.93, 4.5, 6.0, 7.0], "bonds_at_the_saddle": "C–H 1.60 Å", "log10_prefactor": 14.2}, {"step": "Ni(CH2CHCH2)2* + H* → Ni(CH2CHCH2)* + CH3CHCH2*", "rev-vdW-DF2": [-0.81, 1.33, -1.1, 1.3, 3.0], "r²SCAN+rVV10": [-0.86, 1.35, -1.3, 1.1, 2.9], "optB88-vdW": [-0.74, 1.42, -2.1, 0.5, 2.4], "RPBE": [-1.0, 1.34, -1.3, 1.2, 2.9], "bonds_at_the_saddle": "Ni–C 2.51 Å, C–H 1.50 Å", "log10_prefactor": 13.0}, {"step": "Ni(CH2CHCH2)2* → Ni(CH2CHCH2)2(g)", "rev-vdW-DF2": [3.34, 3.34, -18.1, -12.0, -7.8], "r²SCAN+rVV10": [3.45, 3.45, -19.3, -13.0, -8.7], "optB88-vdW": [3.48, 3.48, -19.7, -13.3, -8.9], "RPBE": [2.15, 2.15, -5.4, -1.6, 1.1], "log10_prefactor": 17.3}], "AlCl3*": [{"step": "AlCl3* → AlCl2* + Cl*", "rev-vdW-DF2": [0.09, 0.48, 8.0, 8.9, 9.5], "r²SCAN+rVV10": [0.19, 0.53, 7.4, 8.4, 9.1], "optB88-vdW": [0.11, 0.49, 7.8, 8.7, 9.4], "RPBE": [-0.02, 0.45, 8.2, 9.1, 9.7], "bonds_at_the_saddle": "Al–Cl 3.31 Å", "log10_prefactor": 13.1}, {"step": "AlCl3* → AlCl3(g)", "rev-vdW-DF2": [2.56, 2.56, -10.1, -5.6, -2.4], "r²SCAN+rVV10": [2.66, 2.66, -11.2, -6.4, -3.1], "optB88-vdW": [2.65, 2.65, -11.0, -6.3, -3.0], "RPBE": [1.81, 1.81, -2.1, 1.0, 3.2], "log10_prefactor": 17.0}], "H2*": [{"step": "H2* → H2(g)", "values": "as above"}, {"step": "H2* → 2 H*", "values": "as above"}], "CH2CHCH2*": [{"step": "CH2CHCH2* → CH2CHCH* + H*", "rev-vdW-DF2": [0.15, 1.32, 1.0, 3.2, 4.8], "r²SCAN+rVV10": [0.07, 1.4, 0.2, 2.6, 4.2], "optB88-vdW": [0.13, 1.33, 1.0, 3.2, 4.8], "RPBE": [0.14, 1.32, 1.0, 3.2, 4.8], "bonds_at_the_saddle": "C–H 1.60 Å", "log10_prefactor": 14.8}]}, "the_precursor_alone": {"about": "One dose and purge of the precursor on the clean face at 400 °C, in rev-vdW-DF2's simulation.", "gases_given_off_less_taken_up_per_nm2": {"H2(g)": 5.6, "Ni(CH2CHCH2)2(g)": -3.0, "C2H2(g)": 0.81, "CH3CHCH2(g)": 0.37}, "left_on_each_nm2": {"CHCHCH*": 4.2, "C*": 0.72, "CH2CCH*": 0.41, "Ni*": 0.34, "Al(CH2CHCH2)*": 0.32, "CH*": 0.084}, "one_of_its_routes": "Ni2Al3(s) + Ni(CH2CHCH2)2(g) → 3 NiAl(s) + 2 CHCHCH* + 2 H2(g)", "steps": [{"step": "Ni(CH2CHCH2)2(g) → Ni(CH2CHCH2)2*", "values": "as above"}, {"step": "Ni(CH2CHCH2)2* → Ni(CH2CHCH2)* + CH2CHCH2*", "values": "as above"}, {"step": "Ni(CH2CHCH2)* → Ni(CH2CHCH)* + H*", "values": "as above"}, {"step": "Ni(CH2CHCH)* → Ni* + CH2CHCH*", "values": "as above"}, {"step": "CH2CHCH2* → CH2CHCH* + H*", "values": "as above"}, {"step": "CH2CHCH* → CHCHCH* + H*", "times": "2", "values": "as above"}, {"step": "2 H* → H2*", "times": "2", "values": "as above"}, {"step": "H2* → H2(g)", "times": "2", "values": "as above"}, {"step": "Ni* → Ni(s)", "values": "as above"}, {"step": "Ni2Al3(s) → 2 NiAl(s) + Al*", "reaction_energy_eV": {"rev-vdW-DF2": 0.41, "r²SCAN+rVV10": 0.47, "optB88-vdW": 0.44, "RPBE": 0.33}}, {"step": "1/3 Ni(s) + Al* → 1/3 NiAl3(s)", "times": "3", "reaction_energy_eV": {"rev-vdW-DF2": -0.47, "r²SCAN+rVV10": -0.54, "optB88-vdW": -0.41, "RPBE": -0.43}}, {"step": "1/2 NiAl3(s) → 1/2 NiAl(s) + Al*", "times": "2", "reaction_energy_eV": {"rev-vdW-DF2": 0.09, "r²SCAN+rVV10": 0.14, "optB88-vdW": 0.04, "RPBE": 0.05}}]}, "by_thermodynamics": {"about": "Each reactant's most favourable overall reaction by itself or with the film, whatever its rate, among the calculated solids and this network's gases, by rev-vdW-DF2's free energy at 300 °C.", "Ni(CH2CHCH2)2": {"reaction": "Ni2Al3(s) + Ni(CH2CHCH2)2(g) → 3 NiAl(s) + 7/2 C(s) + 5/2 CH4(g)", "electronic energy, and free energy at 200, 300 and 400 °C with each gas at 1 bar, in eV": {"rev-vdW-DF2": [-4.69, -5.51, -5.67, -5.83], "r²SCAN+rVV10": [-4.87, -5.7, -5.86, -6.01], "optB88-vdW": [-4.6, -5.43, -5.59, -5.74], "RPBE": [-4.11, -4.94, -5.1, -5.25]}, "agreement": "The functionals agree on the sign at 300 °C, where they differ by up to 0.76 eV, or 14% of its mean size."}, "AlCl3": {"reaction": "AlCl3(g) → 1/2 [AlCl3]2(g)", "electronic energy, and free energy at 200, 300 and 400 °C with each gas at 1 bar, in eV": {"rev-vdW-DF2": [-0.63, -0.22, -0.14, -0.06], "r²SCAN+rVV10": [-0.72, -0.3, -0.23, -0.15], "optB88-vdW": [-0.65, -0.24, -0.16, -0.08], "RPBE": [-0.46, -0.05, 0.03, 0.11]}, "agreement": "The functionals disagree on the sign at 300 °C, where they differ by up to 0.26 eV, or 186% of its mean size."}, "H2": "none"}, "decomposition_in_the_gas": {"method": "Single points in Gaussian bases in our DFT code, on PBE0-D3(BJ) structures, for the single steps that a search with the learned potential OrbMol-v2 found likeliest. Saddles have transition-state theory's rates, and bonds that break without one a ceiling, from rejoining at every collision. The rates are for 10 Pa of the vapour in 100 Pa of N2, and are forward ones alone, so less is lost where the products rejoin. Surfaces, chains and routes of several steps aren't counted, and can be far faster. Against 5 measured rates of silanes' and aluminium alkyls' eliminations at high pressure, the rates were off by a mean factor of 18.1 in ωB97M-V, 19.8 in PBE0-D3(BJ) and 86.0 in r²SCAN-D4. As free-energy barriers, in ωB97M-V, 8 differences between them of over 0.2 eV (0.68 on average) were 29% off, and 100% had the right sign. So ωB97M-V missed our pass mark (tenfold, with differences under 50% off and 85% right in sign). No transition metal's rate was checked, nor the slowing at low pressure. These rates aren't in the simulation.", "Ni(CH2CHCH2)2": {"fastest_at_400_°C": "Ni(CH2CHCH2)2 → Ni + CH2CHCH2CH2CHCH2", "doubts": ["Some of these results are doubtful; see the notes after them."], "log10 of a ceiling on the calculated channels' forward rate per second at 200, 300 and 400 °C": {"ωB97M-V": [-9.1, -4.5, -1.2], "PBE0-D3(BJ)": [-11.0, -6.0, -2.5], "r²SCAN-D4": [-18.6, -11.8, -7.0], "ωB97M(2)": [-25.7, -17.7, -12.1], "CCSD(T)": [-18.4, -12.1, -7.7]}, "notes_on_the_results": {"doubts": ["The fastest channel, Ni(CH2CHCH2)2 → Ni + CH2CHCH2CH2CHCH2, needs a change of spin, so its real rate may be lower by many powers of ten.", "ωB97M-V's energy of Ni(CH2CHCH2)2 → Ni + CH2CHCH2CH2CHCH2 is 84 kJ/mol below CCSD(T)'s 334 (both electronic), so the main value is unsure.", "The energy of Ni(CH2CHCH2)2 → Ni + CH2CHCH2CH2CHCH2 by ωB97M(2) lies 66 kJ/mol outside the other functionals' 250 to 357 (all electronic). Either side may be wrong."]}}, "AlCl3": {"fastest_at_400_°C": "AlCl3 → AlCl2 + Cl", "log10 of a ceiling on the calculated channels' forward rate per second at 200, 300 and 400 °C": {"ωB97M-V": [-40.4, -30.4, -24.0], "PBE0-D3(BJ)": [-38.6, -28.8, -22.6], "r²SCAN-D4": [-38.8, -29.1, -22.9], "ωB97M(2)": [-39.3, -29.6, -23.4], "CCSD(T)": [-39.3, -29.6, -23.4]}, "notes_on_the_results": {"doubts": ["The splitting of Al2Cl6 isn't counted as decomposition. In ωB97M-V, 0.134% of the formula units in 10 Pa are single AlCl3 at 100 °C, and 99.8% at 400 °C. The total lacks their reactions with each other, and the oligomers' own channels."]}}, "H2": {"fastest_at_400_°C": "H2 → 2 H", "log10 of a ceiling on the calculated channels' forward rate per second at 200, 300 and 400 °C": {"ωB97M-V": [-39.8, -31.6, -25.8], "PBE0-D3(BJ)": [-38.0, -30.1, -24.5], "r²SCAN-D4": [-39.4, -31.3, -25.6], "ωB97M(2)": [-39.8, -31.6, -25.8], "CCSD(T)": [-40.2, -31.9, -26.1]}}}}, "simulated_growth": {"about": "Simulated every 25 °C. Growth is the metal's atoms a nm² in the last cycle, and counts from 0.15. It's unlimited, as in chemical vapour deposition, if it's over 30 or if a dose of the precursor by itself still deposits over a quarter as much after 200 to 1,900 s of it, on the shared steps, which lack any traps or routes that this cycle's add. That deposit may then still be changing, by tenfold or more. What one reactant deposits otherwise is named at about that share, and etching is a net loss of the metal. Such rates assume an endless supply of gas. Self-limited growth needn't be saturated, since the cycle may clear the residues that stop a reactant by itself. A window is where growth is self-limited, the metal's share of the deposit is within 9 at.% of the film's, the precursor doesn't go on depositing with its residues, and no foreign solid is named. One is named only if it's favoured at the end of every dose (in unlimited growth, of the precursor's), among the elements and the incomplete set of compounds, nearly all binary, that were calculated. The face also has to hold over one atom a nm² of each of its foreign elements, even if only in whole ligands, so a solid may be favoured within a window too. Of several, the one that gains most for each of its atoms is named, though another may be more stable. All four functionals put every checked deposition from a halide, a carbonyl or RuO4 too far uphill, by about half of its enthalpy's mean size, so a lack of growth, or etching, may be false even where they agree.", "doubt": "Any metal from the precursor by itself grows at this compound face's rates, though it would soon cover the face, so such growth may be false. As the precursor lands, a ligand already lets go of much of its hold on the metal, so its binding includes that, and its first barriers aren't those of the whole molecule. Whether a search finds such a form is partly chance, and can make similar precursors' binding differ by over 2 eV. The precursor's carbon has no sink in the model's main runs, so any that stays shuts the face, and limits the growth by assumption. A lack of deposition by the precursor alone, or a window's upper end, is therefore no sign that it's stable. In the other limit, if its carbon can also become graphite with no barrier, which may be too easy, the precursor alone first goes on depositing at 375 °C in rev-vdW-DF2. Only bare C atoms and chains become graphite, so any other fragments can jam the face, and delay that by over 100 K. Near or below the simulated amounts of C*, DFT's layers rebuild the face or react, so their saturation is unsure, and a real face may go on reacting.", "rev-vdW-DF2": {"outcomes": {"50 to 350 °C": "no growth of Ni2Al3, with solid C favoured", "375 to 525 °C": "self-limited growth, off the film's composition, with solid C favoured", "550 °C": "self-limited growth, off the film's composition, with solid C favoured; the precursor by itself deposits more if its residues can form Ni3C (which is unstable to its elements at 300 °C, and so stands for an impure film)", "575 to 650 °C": "unlimited growth, off the film's composition, with solid C favoured; the precursor by itself deposits more if its residues can form Ni3C (which is unstable to its elements at 300 °C, and so stands for an impure film)"}, "°C": [100, 150, 200, 250, 300, 350, 400], "Ni in a cycle": [0, 0, 0.021, 0.0086, 0.008, 0.089, 1.1], "Al in a cycle": [0, 0, 0, 0, 0, 0, 0.054], "Ni from the precursor alone, with no sink for its carbon": [0, 0, 0, 0, 0, 0.0071, 0], "Ni from the precursor alone, if its residues can form solids, and its carbon graphite, with no barrier": [0, 0, 0, 0, 0, 0.019, 1.1], "still_changing_in_the_last_cycle": "200 to 350 °C", "C left in broken ligands by its first dose": [6.4, 7.3, 15, 15, 15, 15, 15], "at_350_°C_where_the_cycles_give_no_growth": {"left_on_each_nm2": {"Ni*": 8.4, "CH*": 4.0, "NiCl2*": 3.4, "C*": 0.48}, "most_limiting_step": "None was found within a few cycles, but making CH2CHCH* → C2H2* + CH2* ten times faster both ways helps later. Over the last 20 of 200 more cycles the mean growth is 0.38 with that haste, and 0.12 without. No other step was followed so long."}}, "r²SCAN+rVV10": {"outcomes": {"50 to 75 °C": "no growth of Ni2Al3", "100 to 350 °C": "no growth of Ni2Al3, with solid C favoured", "375 to 575 °C": "self-limited growth, off the film's composition, with solid C favoured", "600 °C": "self-limited growth, off the film's composition, with solid C favoured; the precursor by itself deposits more if its residues can form Ni3C (which is unstable to its elements at 300 °C, and so stands for an impure film)", "625 to 650 °C": "unlimited growth, off the film's composition, with solid C favoured; the precursor by itself deposits more if its residues can form Ni3C (which is unstable to its elements at 300 °C, and so stands for an impure film)"}, "°C": [100, 150, 200, 250, 300, 350, 400], "Ni in a cycle": [0, 0, 0, 0, 0.033, 0.027, 0.33], "Al in a cycle": [0, 0, 0, 0, 0, 0, 0.011], "Ni from the precursor alone, with no sink for its carbon": [0, 0.012, 0, 0, 0, 0, 0], "Ni from the precursor alone, if its residues can form solids, and its carbon graphite, with no barrier": [0, 0.012, 0, 0, 0, 0, 0.042], "still_changing_in_the_last_cycle": "350 to 375 °C", "C left in broken ligands by its first dose": [2.9, 6.5, 12, 15, 15, 14, 14], "at_350_°C_where_the_cycles_give_no_growth": {"left_on_each_nm2": {"CH*": 4.7, "NiCl2*": 3.5, "Ni*": 2.3, "Cl*": 0.14}, "most_limiting_step": "CH2CHCH* → C2H2* + CH2*, in the dose and purge of Ni(CH2CHCH2)2. Its barrier on the bare face is 1.10 eV. Made ten times faster both ways, it raises the growth a few cycles later from 0.015 to 0.041, the most of 22 tried that pile up no residue. Over the last 20 of 200 more cycles the mean growth is 0.32 with that haste, and 0.12 without."}}, "optB88-vdW": {"outcomes": {"50 to 325 °C": "no growth of Ni2Al3, with solid C favoured", "350 to 550 °C": "self-limited growth, off the film's composition, with solid C favoured", "575 °C": "self-limited growth, off the film's composition, with solid C favoured; the precursor by itself deposits more if its residues can form Ni3C (which is unstable to its elements at 300 °C, and so stands for an impure film)", "600 to 650 °C": "unlimited growth, off the film's composition, with solid C favoured; the precursor by itself deposits more if its residues can form Ni3C (which is unstable to its elements at 300 °C, and so stands for an impure film)"}, "°C": [100, 150, 200, 250, 300, 350, 400], "Ni in a cycle": [0, 0, 0, 0.0059, 0.0068, 0.19, 1.1], "Al in a cycle": [0, 0, 0, 0, 0, 0, 0.021], "Ni from the precursor alone, with no sink for its carbon": [0.024, 0, 0, 0, 0, 0, 0.015], "Ni from the precursor alone, if its residues can form solids, and its carbon graphite, with no barrier": [0.024, 0, 0, 0, 0, 0.015, 1.1], "still_changing_in_the_last_cycle": "200, 275 and 325 to 350 °C", "earlier_cycles_that_did_grow_where_the_last_doesn't,_if_ten_or_more": {"325 °C": 17}, "C left in broken ligands by its first dose": [6.4, 7.6, 15, 15, 15, 15, 15], "at_325_°C_where_the_cycles_give_no_growth": {"left_on_each_nm2": {"Ni*": 8.9, "CH*": 5.0, "NiCl2*": 3.4, "C*": 0.29}, "most_limiting_step": "None was confirmed. Making CH2CHCH2* + H* → CH3CHCH2* ten times faster both ways raises the growth a few cycles later from 0.085 to 0.18, the most of 19 tried that pile up no residue, but that gain fades. Over the last 20 of 200 more cycles the mean growth is 0.18 with that haste, and 0.13 without. No other step was followed so long."}}, "RPBE": {"outcomes": {"50 to 200 °C": "no growth of Ni2Al3", "225 to 425 °C": "no growth of Ni2Al3, with solid C favoured", "450 to 575 °C": "unlimited growth, off the film's composition, with solid C favoured", "600 to 625 °C": "unlimited growth, off the film's composition, with solid C favoured; the precursor by itself deposits more if its residues can form Ni3C (which is unstable to its elements at 300 °C, and so stands for an impure film)", "650 °C": "unlimited growth, off the film's composition, with solid C favoured"}, "°C": [100, 150, 200, 250, 300, 350, 400], "Ni in a cycle": [0, 0, 0, 0, -0.015, -0.036, 0.048], "Al in a cycle": [0, 0, 0, 0, -0.024, -0.061, 0], "Ni from the precursor alone, with no sink for its carbon": [0, 0.026, 0, 0, 0, 0, 0], "Ni from the precursor alone, if its residues can form solids, and its carbon graphite, with no barrier": [0, 0.026, 0, 0, 0, 0, 0.25], "still_changing_in_the_last_cycle": "350 to 400 °C", "C left in broken ligands by its first dose": [3.7, 6.7, 7.8, 9.9, 10, 9.5, 5.8], "at_400_°C_where_the_cycles_give_no_growth": {"left_on_each_nm2": {"Ni*": 12, "CH*": 4.1, "NiCl2*": 3.4, "NiCl*": 0.25}}}, "rev-vdW-DF2, if every adsorbate crowds every other": {"50 to 75 °C": "no growth of Ni2Al3", "100 to 350 °C": "no growth of Ni2Al3, with solid C favoured", "375 to 450 °C": "no growth of Ni2Al3", "475 to 575 °C": "unlimited growth, off the film's composition", "600 to 625 °C": "unlimited growth, off the film's composition, with solid C favoured", "650 °C": "unlimited growth, off the film's composition, with solid C favoured; the precursor by itself deposits more if its residues can form Ni3C (which is unstable to its elements at 300 °C, and so stands for an impure film)"}, "rev-vdW-DF2, if a metal atom can join or leave the film with one halogen, as at a kink": {"50 to 350 °C": "no growth of Ni2Al3, with solid C favoured", "375 to 525 °C": "self-limited growth, off the film's composition, with solid C favoured", "550 °C": "self-limited growth, off the film's composition, with solid C favoured; the precursor by itself deposits more if its residues can form Ni3C (which is unstable to its elements at 300 °C, and so stands for an impure film)", "575 to 650 °C": "unlimited growth, off the film's composition, with solid C favoured; the precursor by itself deposits more if its residues can form Ni3C (which is unstable to its elements at 300 °C, and so stands for an impure film)"}}, "one_simulated_cycle": {"about": "Cycle 100 of rev-vdW-DF2's simulation at 400 °C, on each nm². Only the largest amounts are given.", "doses": [{"dose": "Ni(CH2CHCH2)2", "gases_given_off_less_taken_up": {"H2(g)": 4.8, "Ni(CH2CHCH2)2(g)": -1.4, "C2H2(g)": 0.69}, "left_after_its_purge": {"Ni*": 12, "C*": 4.1, "NiCl2*": 3.6, "CHCHCH*": 2.0, "CH*": 0.7, "CH2CCH*": 0.21}, "change_in_solids": {"Ni(s)": 1.4}}, {"dose": "AlCl3", "gases_given_off_less_taken_up": {"C2H2(g)": 1.5, "H2(g)": 0.36, "AlCl3(g)": -0.055}, "left_after_its_purge": {"Ni*": 12, "C*": 4.8, "NiCl2*": 3.6, "CH*": 1.5, "CHCHCH*": 0.62, "Cl*": 0.18}, "change_in_solids": {"Ni(s)": -0.19, "Ni3Al(s)": 0.054}}, {"dose": "H2", "gases_given_off_less_taken_up": {"H2(g)": -5.0, "CH3(g)": 1.7, "Ni(CH2CHCH2)2(g)": 0.35, "HCl(g)": 0.16, "CH4(g)": 0.15, "C2H2(g)": 0.11, "C2H4(g)": 0.016}, "left_after_its_purge": {"Ni*": 12, "CH*": 4.0, "NiCl2*": 3.6, "C*": 0.26, "Cl*": 0.079}, "change_in_solids": {"Ni(s)": -0.33}}]}, "simulated_window_up_to_400_°C": {"rev-vdW-DF2": "none", "r²SCAN+rVV10": "none", "optB88-vdW": "none", "RPBE": "none", "agreement": "No functional has one.", "rev-vdW-DF2, if every adsorbate crowds every other": "none", "rev-vdW-DF2, if a metal atom can join or leave the film with one halogen, as at a kink": "none", "self-limited growth, without the window's other conditions": {"rev-vdW-DF2": "375 to 400 °C", "r²SCAN+rVV10": "375 to 400 °C", "optB88-vdW": "350 to 400 °C", "RPBE": "none"}}}